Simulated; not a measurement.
{"formula": "Ti2Ni9Pt", "space_group": "P4/mmm", "property": "orbital make-up of the electronic states", "method": {"name": "r²SCAN, with Löwdin's projections of the states", "program": "our DFT code", "known_error": "In our tests on 61 crystals, our DFT code and VASP agreed within 0.05 eV on a centre and 1 point on a share nine times in ten, but another choice of orbitals often changes a share by 10 to 60% of itself, and typically moves a centre by 0.1 eV, or by 0.3 for an early metal's d and 0.7 for a metal's p."}, "notes": ["Our DFT code projects the states on free atoms' orbitals, made orthogonal by Löwdin's method, and our own script averages over energy, so counts and shares are approximate.", "A shell's centre is the mean energy of the middle 80% of its filled states, over all its element's atoms, and its marks are the means around their 10% and 90% points. Its count includes its share of the bonds, so a formally empty shell has one too.", "Energies are from the Fermi level, and states are counted down to −12 eV, or −17 for Ti 3d. A shell may have gaps between its marks, so its centre is a mean and needn't be a level. Weight in a distant band can pull a mark far out, and the centre too.", "Densities of states are of both spins, and are converged to about 5%, except beside narrow peaks and in dips. Those at the Fermi level are averaged over about 0.1 eV, so beside a steep edge they take in its tail.", "The rest of the states lies in shells that aren't named, such as most elements' outer s, or in no orbital, as between the atoms. Most metals' empty p shells aren't projected on, so their neighbours' counts and shares take in part of that weight.", "These states are calculated without spin–orbit coupling, which would split Pt 5d."], "caution": "The crystal's structure or ground state is in some doubt; see the notes after the results.", "values": {"filled_shells": {"Ti 3d": {"electrons_per_atom": 2.9, "centre_eV": -2.8, "lower_mark_eV": -4.7, "upper_mark_eV": -0.9}, "Ni 3d": {"electrons_per_atom": 8.8, "centre_eV": -2.05, "lower_mark_eV": -3.9, "upper_mark_eV": -0.6}, "Pt 5d": {"electrons_per_atom": 9.1, "centre_eV": -3.71, "lower_mark_eV": -5.5, "upper_mark_eV": -0.6}}, "states_at_the_fermi_level_per_eV_per_atom": 0.84, "mean_states_per_eV_per_atom_in_ranges_from_the_fermi_level": {"−1.5 to 0 eV": 1.76, "−0.3 to 0 eV": 1.17, "0 to 0.3 eV": 0.58, "0 to 1.5 eV": 0.86}, "shares_at_the_fermi_level_percent": {"Ni 3d": 75, "Pt 5d": 11, "Ti 3d": 6, "the rest": 8}, "states_at_the_fermi_level_per_eV_per_atom_of_its_element": {"Ti 3d": 0.31, "Ni 3d": 0.84, "Pt 5d": 1.07}}, "structure": {"cell": {"a": 3.581, "c": 10.793}, "sites": [["Ti", "2g", 0, 0, 0.3334], ["Ni", "1c", 0.5, 0.5, 0], ["Ni", "2e", 0, 0.5, 0.5], ["Ni", "2h", 0.5, 0.5, 0.3362], ["Ni", "4i", 0, 0.5, 0.1723], ["Pt", "1a", 0, 0, 0]], "relaxed_in": "r²SCAN", "starting_structure": "a calculated one from the Alexandria database"}, "ground_state": {"method": "r²SCAN", "program": "our DFT code", "energy_above_hull_meV_per_atom": 82, "magnetic_order": "ferromagnetic", "kind_of_order_is_decided_in_this_method": false}, "notes_on_the_results": {"notes": ["Within 1.5 eV of the Fermi level the density of states, per eV and atom and averaged over about 0.1 eV, is highest (2.53) at the lower end of that range. Within 1.5 eV of the Fermi level it is lowest (0.25) at +0.65 eV.", "The remaining notes are on the crystal's structure and ground state.", "The magnetic order is undecided, since the lowest states are too close to rank with confidence. DFT often gives a metal weak moments that the real one lacks, so this one's may not be real."]}, "run_times": {"this_property": ["Our DFT code, r²SCAN single point with density of states, 2 runs (12 atoms, 1,944-point k-mesh for the density of states, spin-polarised): 52 s (400 k-points) and 58 s (1,125 k-points) on 16 vCPUs (AMD EPYC)."]}}